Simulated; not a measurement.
{"formula": "SrBeF4", "space_group": "P2_1/c", "property": "dielectric response", "method": {"name": "r²SCAN perturbation theory, at 0 K", "program": "dft", "known_error": "In our tests against measurements, in r²SCAN, electronic permittivities of main-group and closed-shell compounds were typically 4% too high (65 crystals), and static ones under 20 were 4% off (85, mostly measured at room temperature)."}, "notes": ["The indices and the reflectance, at normal incidence, hold well below the gap and above the vibrations, and the polarisability is by Clausius and Mossotti's relation. A single permittivity is a mean over directions, and the single index and the reflectance follow from the mean electronic permittivity. The principal indices are listed lowest first, and the birefringence is their spread.", "Tensors have x along a and y in the plane of a and b, and a Born tensor is that of the atom at its site's listed position, with a row for each direction of the field. An element's sites are numbered in the structure's order.", "The listed frequencies are harmonic, at Γ and transverse, with each degenerate set given once. Stability away from Γ wasn't calculated.", "The remaining notes are on the crystal's structure and ground state.", "The gap of a halide in r²SCAN is typically 25 to 35% too narrow, by our tests."], "values": {"static_permittivity": 7.27, "electronic_permittivity": 2.1, "ionic_permittivity": 5.17, "refractive_index": 1.45, "principal_refractive_indices": [1.443, 1.45, 1.452], "birefringence": 0.01, "reflectance_below_the_gap": 0.034, "electronic_polarisability_Å3_per_formula_unit": 4.73, "static_permittivity_tensor": [[8.22, 0, -0.15], [0, 6.8, 0], [-0.15, 0, 6.79]], "electronic_permittivity_tensor": [[2.08, 0, 0], [0, 2.11, 0], [0, 0, 2.1]], "born_charges_e": [{"site": "Sr", "mean": 2.45, "tensor": [[2.35, -0.02, -0.03], [-0.03, 2.49, 0.08], [-0.04, 0.1, 2.52]]}, {"site": "Be", "mean": 1.79, "tensor": [[1.84, -0.08, 0.01], [-0.08, 1.81, 0.01], [0.03, 0.01, 1.71]]}, {"site": "F1", "mean": -1.07, "tensor": [[-1.12, 0.03, -0.1], [0.02, -1.02, 0.07], [-0.11, 0.07, -1.06]]}, {"site": "F2", "mean": -1.05, "tensor": [[-0.94, 0.12, 0.08], [0.12, -0.98, 0.2], [0.06, 0.18, -1.24]]}, {"site": "F3", "mean": -1.06, "tensor": [[-1.22, -0.08, 0.15], [-0.07, -1.06, 0.07], [0.15, 0.07, -0.9]]}, {"site": "F4", "mean": -1.06, "tensor": [[-0.91, -0.07, -0.1], [-0.07, -1.25, 0.25], [-0.1, 0.25, -1.03]]}], "infrared_active_frequencies_cm-1": [78, 88, 99, 110, 121, 124, 145, 147, 153, 155, 173, 189, 210, 211, 228, 261, 279, 320, 342, 357, 358, 370, 387, 431, 435, 572, 583, 778, 788, 803, 807, 876, 941], "permittivity_that_each_adds": [0.0, 0.28, 0.31, 0.01, 0.1, 0.85, 0.69, 0.36, 0.07, 0.67, 0.52, 0.06, 0.03, 0.46, 0.17, 0.02, 0.0, 0.01, 0.0, 0.01, 0.01, 0.02, 0.0, 0.01, 0.02, 0.0, 0.0, 0.03, 0.17, 0.16, 0.01, 0.11, 0.01], "other_optical_frequencies_cm-1": [56, 65, 76, 95, 107, 127, 130, 132, 145, 145, 150, 184, 187, 189, 192, 206, 210, 215, 261, 262, 304, 307, 384, 387, 390, 394, 435, 455, 580, 585, 793, 801, 816, 861, 862, 886], "highest_polar_longitudinal_frequency_cm-1": 956}, "structure": {"cell": {"a": 5.315, "b": 8.209, "c": 8.572, "beta": 127.76}, "sites": [["Sr", "4e", 0.0357, 0.1907, 0.3334], ["Be", "4e", 0.4318, 0.5475, 0.6835], ["F", "4e", 0.2064, 0.0889, 0.6794], ["F", "4e", 0.2395, 0.6811, 0.528], ["F", "4e", 0.3036, 0.5464, 0.8047], ["F", "4e", 0.4105, 0.1221, 0.1009]], "relaxed_in": "r²SCAN", "starting_structure": "a calculated one from the Materials Project"}, "ground_state": {"method": "r²SCAN", "program": "dft", "energy_above_hull_meV_per_atom": 7, "magnetic_order": "none"}, "notes_on_the_results": {"notes": ["Of the 5.17 that the ions add to the mean permittivity, 0.85 comes from the vibration at 124 cm⁻¹ (kinetic energy 49% F and 49% Sr), 0.69 from that at 145 cm⁻¹ (63% Sr and 35% F) and 0.67 from that at 155 cm⁻¹ (71% F and 26% Sr). The lowest vibration that adds 0.1 or more is at 88 cm⁻¹ (95% F), and adds 0.28. The polar vibrations' mean frequency, weighted by what each adds and taken over inverse squares, is 145 cm⁻¹.", "The lowest optical vibration's kinetic energy is 54% Sr and 43% F, and the highest one's 81% Be and 18% F.", "The structure's symmetry forbids piezoelectricity.", "The remaining notes are on the crystal's structure and ground state.", "The crystal lies 7 meV per atom above another structure of this formula, one built by analogy with a form of SrBeH₄, in space group P2_1/c too but with its atoms arranged differently."]}, "run_times": {"this_property": ["r²SCAN DFPT Γ-point phonons, permittivity and Born charges with their ground state (24 atoms, 36 k-points, further k-points of its own for the field's response): 5 s on one H100 GPU."]}}